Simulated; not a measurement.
{"formula": "Ni2(SeO3)(SeO4)", "space_group": "Cm", "property": "magnetic ordering temperature, exchange couplings and magnons", "method": {"name": "r²SCAN+U+rVV10 (U = 2.4 eV on Ni) fit to collinear orders' energies, with a classical Monte Carlo", "program": "The DFT code and UppASD 6.0.2", "known_error": "On oxides and fluorides with a U it was mostly too low, and came within a quarter of the measured ordering temperature for 7 of 9 in our first test but only 1 of 11 in a second, where it gave 0.1 to 2 times the measured one, and it was far too high for a ferromagnetic iodide."}, "notes": ["These values belong to the calculated collinear order, which may well not be the real one, and another order would have others.", "The couplings are from the energies of collinear orders, with the relaxed crystal held. 15 runs were made, in cells of up to 22 atoms. The k-meshes have 32 to 60 points.", "The Curie–Weiss temperature is much rougher than an ordering temperature, and can have the wrong sign where couplings compete.", "A coupling's neighbours are the number of such pairs that an atom of its first site has, on average.", "With the same couplings, quantum spins S would have mean-field and Curie–Weiss temperatures (S + 1)/S times as large as these classical ones.", "With a U the couplings and magnons may still be too strong. Classical spins order too low, which can hide that in the temperature.", "The remaining notes are on the crystal's structure and ground state.", "In our tests on oxides of divalent Mn or Ni, the gap in r²SCAN with a U was mostly too narrow, by up to 1.8 eV.", "r²SCAN+U+rVV10 can choose the wrong magnetic order, or give one to a crystal that really has none."], "caution": "Some of these results are doubtful; see the notes after them.", "values": {"neel_temperature_K": 3.9, "mean_field_temperature_K": 22, "curie_weiss_temperature_K": -29, "model_keeps_the_order": true, "magnon_bandwidth_meV": 5.6, "fastest_magnon_speed_km_per_s": 2.4, "mean_spins_with_what_they_induce_μB": {"Ni": 2.0}, "chief_couplings": [{"pair": "Ni–Ni", "distance_Å": 3.08, "neighbours": 2, "spins": "opposed", "J_meV": -2.62}, {"pair": "Ni–Ni", "distance_Å": 3.19, "neighbours": 1, "spins": "opposed", "J_meV": -1.53}, {"pair": "Ni–Ni", "distance_Å": 5.13, "neighbours": 2, "spins": "parallel", "J_meV": -0.23}, {"pair": "Ni–Ni", "distance_Å": 5.13, "neighbours": 2, "spins": "parallel", "J_meV": -0.21}, {"pair": "Ni–Ni", "distance_Å": 5.28, "neighbours": 1, "spins": "opposed", "J_meV": 0.12}]}, "structure": {"cell": {"a": 5.786, "b": 8.47, "c": 6.969, "beta": 94.07}, "sites": [["Ni", "4b", 0, 0.1882, 0], ["Se", "2a", 0.2399, 0, 0.2815], ["Se", "2a", 0.755, 0, 0.7218], ["O", "2a", 0.041, 0, 0.7846], ["O", "2a", 0.6744, 0, 0.498], ["O", "2a", 0.9586, 0, 0.1792], ["O", "4b", 0.1822, 0.3361, 0.8378], ["O", "4b", 0.3143, 0.1614, 0.1509]], "relaxed_in": "r²SCAN+U+rVV10 (U = 2.4 eV on Ni)", "starting_structure": "a calculated one from the Alexandria database"}, "ground_state": {"method": "r²SCAN+U+rVV10", "program": "dft", "energy_above_hull_meV_per_atom": 147, "magnetic_order": "antiferromagnetic"}, "notes_on_the_results": {"notes": ["They are fitted to E = −Σ J e·e over pairs of unit vectors, so a positive J favours parallel spins. There are 7 couplings, out to 7.0 Å, which take in those of longer bonds. Of the couplings, 2 are too small to tell from none, and taken as none. The fit has no separate term for one bond within that reach, at 6.61 Å, so its coupling is either missing or taken in by others. The fit misses the energies by 0.02 meV per spin, where those energies span 6.7 meV per spin.", "All of one atom's couplings add up to: Ni +5.77 meV. In such a sum each counts as positive where it favours this order. In the model, parallel spins lie 6.6 meV per spin above this order, with the structure held.", "In the model this order is stable against every small turn, so no spiral, canting or other order lies lower.", "In one direction its order has next to no stiffness, since its layers or chains are hardly coupled or since couplings cancel, and a lone layer or chain of such spins never quite orders. So the Monte Carlo's figure is only an estimate: the temperature at which the order spreads across the finite sample that was simulated, or across one of its layers. Whether and where the real crystal orders would depend on its anisotropy and on quantum fluctuations, which are left out.", "The magnons are from linear spin-wave theory without anisotropy. The long waves' speed in the slowest direction couldn't be settled."]}, "run_times": {"this_property": ["r²SCAN+U+rVV10 single point, 14 runs (spin-polarised): from 11 s (22 atoms, 32 k-points) to 23 s (22 atoms, 36 k-points) on 16 vCPUs (AMD EPYC), summing to 3.4 min.", "r²SCAN+U+rVV10 single point (11 atoms, 60 k-points, spin-polarised): 23 s on 4 vCPUs (AMD EPYC).", "UppASD, classical Heisenberg Monte Carlo temperature scan with the model's ground state and spin waves (2 spins and 8 couplings per cell, supercells of some thousands of spins): 60 s on 16 vCPUs (AMD EPYC).", "Together these used 72 vCPU-minutes."]}}